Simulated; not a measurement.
{"property": "formation energy and charge levels of a defect in a 2D semiconductor or insulator", "host": "monolayer WSe₂ (2H) under 2% biaxial compression", "formula": "WSe2", "defect": "an adatom of K", "symbol": "K_ad", "series": ["Adatoms on monolayer WSe₂ under 2% biaxial compression, with what is put in changing", "K_ad in monolayer WSe₂, with the biaxial strain changing"], "method": "Plane-wave PAW DFT in our DFT code, on a free-standing monolayer that repeats only in its plane, with no symmetry and no vibrations. r²SCAN+rVV10 made 69 rough relaxations in a cell of 48 sites at one k-point, from different sites, remade bonds, random moves and net spins, and from the lowest neutral shapes among 120 relaxations in a learned potential. The search had no starts from the learned potential PET-MAD. In 3,051 other cases its starts gave a neutral form over 0.1 eV (4% of a typical gap) below the other first starts' in 1.0%, and such a form of another defect in 2.4%. That test covered only neutral states. r²SCAN+rVV10 relaxed the lowest few at each charge in the main cell of 108 sites at Γ, and HSE06, which has no dispersion here, relaxed the lowest few of those, and each charge's shape at the next. r²SCAN+rVV10 also tried HSE06's lowest. rev-vdW-DF2 relaxed only r²SCAN+rVV10's lowest, or failing that HSE06's. Each of these three functionals has its own lattice, which is strained and held. Forces were brought under 0.025 eV/Å. The charges from −2 to +2 were tried. The screened hybrid is a single point on HSE06's structure. It is r²SCAN with a share of exact exchange that follows the sheet's calculated screening, from 7% at short range to 100% at long range. Spin–orbit coupling is only in the values that name it, which are single points with any moment along the normal. Each listed charge's lowest state in the main cell was tested by our DFT code's search for lower electronic states. A charged cell is corrected to a lone defect by our own form of the dielectric-slab correction (after Komsa and others, Phys. Rev. X 4, 031044), with r²SCAN+rVV10's static polarisabilities and the far atoms' potentials.", "lab_check_and_known_error": "This kind missed its lab check for levels, sites and ionisation energies, and passed it for the type of doping. The levels were measured by tunnelling in Mo and W dichalcogenides on substrates, while these sheets are free, and are themselves uncertain by 0.1 to 0.35 eV. With spin–orbit shifts added, HSE06's one-electron levels missed 21 measured depths by 0.30 eV on average (14% of the gap, against a mark of 10%), mostly by being shallower, and ordered 87% of clearly different pairs rightly. Its charge transition levels missed 12 by 0.29 eV (15%), the screened hybrid's by 0.27 (14%), and both ordered only 55% rightly. HSE06 had the measured type of doping in 24 of 26 cases, and the site, shape or spin in 10 of 14, some of them measured on thicker crystals, and two hosts' ionisation energies missed by 3% on average. Before doubtful measurements were set aside those were 25 of 29, 10 of 15 and, for three hosts, 6%. No formation energy was checked against a measurement. In r²SCAN+rVV10, and mostly in Mo and W dichalcogenides, a cell about twice as large moved formation energies and levels by 0.02 eV on average (under 1% of the mean energy or gap), though a shallow carrier's can move by 0.2. In that functional VASP repeated 49 formation energies to 0.02 eV on average (0.7% of their mean size), and 99 levels to under 0.01 eV (0.3% of the gap). In 59 cases from across this kind, a search with three times the starts found an HSE06 state that was over 0.1 eV lower (4% of a typical gap) at 10 of 195 charges, by up to 0.85 eV, though at none in a Mo or W dichalcogenide.", "definitions": "A defect counts as named while its guests stay near their sites and no other atom leaves its own by most of a bond. Other defects of the same atoms, such as swaps, weren't searched in full. Charge transition levels are thermodynamic, between the lowest shapes and spins found at each charge, and include the weakly screened energy of charging a sheet in vacuum. Of the band gaps, only the screened hybrid's and G₀W₀'s have that energy too, so a level just beyond another method's edge (a negative depth) can be inside a free sheet's gap. The screened hybrid's depths can be a few tenths of an eV too large, as its gap is mostly wider than G₀W₀'s and lacks spin–orbit coupling. A substrate or a dielectric would narrow the gap, and make donors and acceptors shallower. A carrier spreads over the cell if its mean weight on the outer half of the atoms is over 60% of that on all. A charge that is only such a carrier isn't counted, and a method that doesn't hold a charge has no value for its levels. A defect that is positive at mid-gap acts as a donor, and one that is negative as an acceptor, while a neutral one may still be a deep trap. There two charges are given where a level lies within 0.1 eV, and a neutral defect's spread carrier counts as given up. The screening length is 2π times the in-plane polarisability. One-electron levels are Kohn–Sham eigenvalues above that method's valence band, aligned by the far atoms with no charge correction. They're among the ten bands on either side of the last filled one, less those that spread over the cell. Without spin or spin–orbit coupling each holds two electrons. HSE06's solid reservoirs have r²SCAN+rVV10's cells, which are scaled to its own minimum unless they hold layers, chains or molecules. In a limit that is rich in one of the host's elements, the monolayer sets the other's, and no further compound is considered. A method in which the monolayer is unstable against its elements has no such limits. Heights count from the bent sheet, and nearest atoms are in Å from the defect's middle, with z along the normal. Moments are Hirshfeld's. A small v is a vacancy.", "notes": ["At the charge +2 a relaxation of the main cell gave no result in r²SCAN+rVV10, so a state or a level may be missing.", "At the charge -2, r²SCAN+rVV10 didn't hold a further electron at the defect.", "In the screened hybrid the charge -1 is stable over less than 0.15 eV, which is within the method's error."], "host_values": {"lattice_constants_Å": {"HSE06": [3.221], "r²SCAN+rVV10": [3.233], "rev-vdW-DF2": [3.238]}, "bonds_in_HSE06_Å": {"W–Se": [2.51]}, "band_gap_eV": {"HSE06": 2.15, "screened hybrid": 2.67, "r²SCAN+rVV10": 1.77, "rev-vdW-DF2": 1.55, "r²SCAN+rVV10 with spin–orbit coupling": 1.42}, "valence_band_from_the_vacuum_eV": {"HSE06": -5.4, "screened hybrid": -5.7, "r²SCAN+rVV10": -5.26, "rev-vdW-DF2": -5.24, "r²SCAN+rVV10 with spin–orbit coupling": -5.03}, "static_screening_length_in_r²SCAN+rVV10_Å": 43.5, "formation_energy_eV_per_formula_unit": {"HSE06": -1.9, "r²SCAN+rVV10": -1.58, "rev-vdW-DF2": -1.44}}, "formation_energy_when_neutral_eV": {"caution": "Some of these results are doubtful; see the notes after them.", "from bcc K": {"HSE06": 0.04, "r²SCAN+rVV10": -0.32, "rev-vdW-DF2": -0.26}, "notes_on_the_results": {"caution": ["In r²SCAN+rVV10 and rev-vdW-DF2 a carrier spreads over the cell, unlike in HSE06."]}}, "energy_released_as_the_free_neutral_atom_joins_the_sheet_eV": {"HSE06": 0.8, "r²SCAN+rVV10": 1.23, "rev-vdW-DF2": 1.09}, "charge_with_the_Fermi_level_at_mid_gap": {"HSE06": "+1", "screened hybrid": "+1", "r²SCAN+rVV10": "+1", "rev-vdW-DF2": "+1"}, "charges_stable_within_the_gap": {"HSE06": [1, 0], "screened hybrid": [1, 0, -1]}, "charge_transition_levels": [{"transition": "(+1/0)", "caution": "Some of these results are doubtful; see the notes after them.", "from_the_vacuum_eV": {"HSE06": -3.73, "screened hybrid": -3.8, "r²SCAN+rVV10": -3.9, "rev-vdW-DF2": -4.11, "r²SCAN+rVV10 with spin–orbit coupling": -3.94}, "above_the_valence_band_eV": {"HSE06": 1.67, "screened hybrid": 1.9, "r²SCAN+rVV10": 1.36, "rev-vdW-DF2": 1.13, "r²SCAN+rVV10 with spin–orbit coupling": 1.09}, "below_the_conduction_band_eV": {"HSE06": 0.48, "screened hybrid": 0.77, "r²SCAN+rVV10": 0.4, "rev-vdW-DF2": 0.42, "r²SCAN+rVV10 with spin–orbit coupling": 0.33}, "notes_on_the_results": {"caution": ["In the screened hybrid, r²SCAN+rVV10, rev-vdW-DF2 and r²SCAN+rVV10 with spin–orbit coupling a carrier spreads over the cell, unlike in HSE06."]}}, {"transition": "(0/-1)", "caution": "Some of these results are doubtful; see the notes after them.", "from_the_vacuum_eV": {"HSE06": -3.08, "screened hybrid": -3.17, "r²SCAN+rVV10": -3.23, "r²SCAN+rVV10 with spin–orbit coupling": -3.21}, "above_the_valence_band_eV": {"HSE06": 2.32, "screened hybrid": 2.53, "r²SCAN+rVV10": 2.04, "r²SCAN+rVV10 with spin–orbit coupling": 1.82}, "below_the_conduction_band_eV": {"HSE06": -0.17, "screened hybrid": 0.14, "r²SCAN+rVV10": -0.27, "r²SCAN+rVV10 with spin–orbit coupling": -0.4}, "notes_on_the_results": {"caution": ["In the screened hybrid, r²SCAN+rVV10 and r²SCAN+rVV10 with spin–orbit coupling a carrier spreads over the cell, unlike in HSE06."]}}], "agreement_of_the_methods": "HSE06, r²SCAN+rVV10 and rev-vdW-DF2 disagree on the sign of the formation energy from the elements, and span 0.36 eV, or 112% of the largest. HSE06, screened hybrid, r²SCAN+rVV10 and rev-vdW-DF2 agree on its charge at mid-gap. From the vacuum, the 4 functionals' (+1/0) levels span 0.38 eV, or 18% of HSE06's gap. From the vacuum, the 3 functionals' (0/-1) levels span 0.15 eV, or 7% of HSE06's gap.", "states": [{"charge": 1, "method": "HSE06", "net_spin_μB": 0, "structure": "One K lies 2.77 Å beyond the sheet's outer plane of atoms, in line with a site of W along the normal, with 3 Se at 3.35 Å.", "Bader_charges_e": ["K +0.92"], "one_electron_levels_in_the_gap_eV": {"HSE06": [], "r²SCAN+rVV10 with spin–orbit coupling": []}, "charge_correction_eV": 1.14, "nearest_atoms": ["K 0.00 0.00 4.47", "Se 1.62 -0.94 1.69", "Se 0.00 1.87 1.69", "Se -1.63 -0.94 1.69", "W 0.00 0.00 0.02"], "next_states_found": [{"higher_by_eV": {"HSE06": 0.03}, "net_spin_μB": 0, "structure": "One K lies 2.81 Å beyond the sheet's outer plane of atoms, in a hollow, with 3 Se at 3.39 Å."}]}, {"charge": 0, "method": "HSE06", "net_spin_μB": 1, "structure": "One K lies 2.69 Å beyond the sheet's outer plane of atoms, in line with a site of W along the normal, with 3 Se at 3.25 and 3.28 (×2) Å and 1 W at 4.37 Å.", "largest_moments_μB": ["W 0.10", "K 0.05", "W 0.05", "W 0.05"], "Bader_charges_e": ["K +0.86"], "one_electron_levels_in_the_gap_eV": {"HSE06": ["1.88: up, filled, 48% on Se, 47% on W, 5% on K"], "r²SCAN+rVV10 with spin–orbit coupling": []}, "nearest_atoms": ["K 0.00 0.00 4.38", "Se -1.61 -0.94 1.72", "Se 0.00 1.87 1.69", "Se 1.62 -0.94 1.69", "W -0.02 -0.02 0.02"], "next_states_found": [{"higher_by_eV": {"HSE06": 0.02}, "net_spin_μB": 1, "structure": "One K lies 2.74 Å beyond the sheet's outer plane of atoms, in a hollow, with 3 Se at 3.31 Å."}]}, {"charge": -1, "method": "HSE06", "net_spin_μB": 0, "structure": "One K lies 2.58 Å beyond the sheet's outer plane of atoms, in line with a site of W along the normal, with 3 Se at 3.17 Å and 1 W at 4.28 Å.", "Bader_charges_e": ["K +0.84"], "one_electron_levels_in_the_gap_eV": {"HSE06": ["0.13: filled, 68% on W, 32% on Se", "1.58: filled, 52% on W, 45% on Se"], "r²SCAN+rVV10 with spin–orbit coupling": ["1.18 (×2): filled"]}, "charge_correction_eV": 0.5, "nearest_atoms": ["K 0.00 0.00 4.28", "Se -1.78 -1.03 1.88", "Se -0.11 1.77 1.65", "Se 1.48 -0.98 1.65", "W -0.32 -0.18 0.02"]}], "lowest_neutral_shapes_of_the_search": [{"method": "r²SCAN+rVV10, roughly, in the small cell", "above_the_lowest_eV": 0.0, "net_spin_μB": 1, "structure": "One K lies 2.53 Å beyond the sheet's outer plane of atoms, in line with a site of W along the normal, with 3 Se at 3.16 and 3.19 (×2) Å and 1 W at 4.22 Å."}, {"method": "r²SCAN+rVV10, roughly, in the small cell", "above_the_lowest_eV": 0.04, "net_spin_μB": 1, "structure": "One K lies 2.59 Å beyond the sheet's outer plane of atoms, in a hollow, with 3 Se at 3.17, 3.20 and 3.24 Å."}], "run_times": ["r²SCAN+rVV10 single point in our DFT code (48 atoms): 22 s on 4 vCPUs (AMD EPYC).", "r²SCAN+rVV10 rough relaxations of the search, up to eight in turn, in our DFT code, 15 runs (49 atoms): 36 to 13,249 s each on 4 vCPUs (AMD EPYC 9755).", "relaxations with a learned potential, and not DFT (49 atoms): 2 s on one shared H100.", "r²SCAN+rVV10 single point in our DFT code, 5 runs (108 to 109 atoms): 77 to 199 s each on 16 vCPUs (AMD EPYC 9755, Intel Xeon, Intel Xeon 6975P-C).", "r²SCAN+rVV10 relaxation in our DFT code, 10 runs (109 atoms): 91 to 593 s each on 16 vCPUs (AMD EPYC 9755, Intel Xeon 6975P-C).", "HSE06 single point in our DFT code (108 atoms): 206 s on 16 vCPUs (Intel Xeon).", "HSE06 relaxation in our DFT code, 9 runs (109 atoms): 14 to 26 s each on one H100.", "HSE06 search for a lower electronic state in our DFT code, 5 runs (109 atoms): 46 to 56 s each on one H100.", "r²SCAN+rVV10 search for a lower electronic state in our DFT code, 5 runs (109 atoms): 527 to 927 s each on 16 vCPUs (AMD EPYC 9755).", "screened hybrid single point in our DFT code (108 atoms): 26 s on one H100.", "screened hybrid single point with a search for a lower electronic state in our DFT code, 3 runs (109 atoms): 41 to 140 s each on one H100.", "rev-vdW-DF2 single point in our DFT code (108 atoms): 39 s on 16 vCPUs (Intel Xeon).", "rev-vdW-DF2 relaxation with a search for a lower electronic state in our DFT code, 3 runs (109 atoms): 105 to 382 s each on 16 vCPUs (AMD EPYC 9755).", "r²SCAN+rVV10 spin–orbit single point in our DFT code (108 atoms): 21 s on one H100.", "r²SCAN+rVV10 spin–orbit single point with a search for a lower electronic state in our DFT code, 3 runs (109 atoms): 21 to 39 s each on one H100."]}